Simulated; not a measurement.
{"formula": "C6H14Cl2N2O2Pt", "space_group": "Pc", "property": "electric field gradients and quadrupole couplings", "method": {"name": "r²SCAN+rVV10", "program": "dft", "known_error": "In our tests on 74 crystals, 83 quadrupole couplings of various elements lay typically 10% from the measured ones, and within 25% four times in five, though small ones can be far off."}, "notes": ["The gradients are for atoms at rest. Vzz is the tensor's principal value of largest size. A coupling is the size of eQVzz/h, for the isotope's tabulated quadrupole moment Q (Stone, IAEA, INDC(NDS)-0833, 2021). A site's number counts its element's sites in the structure's order.", "Spin–orbit coupling is left out, which can move the gradients at and beside Pt. In our tests it moved some heavy elements' by next to nothing, and Bi's in Bi₂Se₃ by over half.", "Our tests had no ²H, and no ¹⁴N in a molecule. Where water or a CH₃, NH₃ or NH₄ group turns, a measured coupling is an average, and can be far smaller.", "The remaining notes are on the crystal's structure and ground state.", "In a crystal of molecules, the gap in r²SCAN+rVV10 was typically 35 to 45% narrower than by G₀W₀ in our tests.", "With spin–orbit coupling a gap in r²SCAN+rVV10 is usually too narrow, so it needn't be nearer the real one than the gap without."], "caution": "Some of these results are doubtful; see the notes after them.", "values": {"sites": {"N1": {"Vzz_1e21_V_per_m2": 8.38, "asymmetry": 0.49, "isotope": "14N", "quadrupole_coupling_size_MHz": 4.14, "highest_NQR_line_MHz": 3.61}, "N2": {"Vzz_1e21_V_per_m2": 8.23, "asymmetry": 0.45, "isotope": "14N", "quadrupole_coupling_size_MHz": 4.07, "highest_NQR_line_MHz": 3.51}, "H1": {"Vzz_1e21_V_per_m2": 2.79, "asymmetry": 0.07, "isotope": "2H", "quadrupole_coupling_size_MHz": 0.193, "highest_NQR_line_MHz": 0.148}, "H2": {"Vzz_1e21_V_per_m2": 2.79, "asymmetry": 0.04, "isotope": "2H", "quadrupole_coupling_size_MHz": 0.193, "highest_NQR_line_MHz": 0.147}, "H3": {"Vzz_1e21_V_per_m2": 2.77, "asymmetry": 0.02, "isotope": "2H", "quadrupole_coupling_size_MHz": 0.191, "highest_NQR_line_MHz": 0.145}, "H4": {"Vzz_1e21_V_per_m2": 2.64, "asymmetry": 0.02, "isotope": "2H", "quadrupole_coupling_size_MHz": 0.182, "highest_NQR_line_MHz": 0.138}, "H5": {"Vzz_1e21_V_per_m2": 2.68, "asymmetry": 0.03, "isotope": "2H", "quadrupole_coupling_size_MHz": 0.185, "highest_NQR_line_MHz": 0.141}, "H6": {"Vzz_1e21_V_per_m2": 2.73, "asymmetry": 0.03, "isotope": "2H", "quadrupole_coupling_size_MHz": 0.189, "highest_NQR_line_MHz": 0.143}, "H7": {"Vzz_1e21_V_per_m2": 2.84, "asymmetry": 0.03, "isotope": "2H", "quadrupole_coupling_size_MHz": 0.196, "highest_NQR_line_MHz": 0.148}, "H8": {"Vzz_1e21_V_per_m2": 2.75, "asymmetry": 0.03, "isotope": "2H", "quadrupole_coupling_size_MHz": 0.19, "highest_NQR_line_MHz": 0.144}, "H9": {"Vzz_1e21_V_per_m2": 2.73, "asymmetry": 0.03, "isotope": "2H", "quadrupole_coupling_size_MHz": 0.189, "highest_NQR_line_MHz": 0.143}, "H10": {"Vzz_1e21_V_per_m2": 3.28, "asymmetry": 0.2, "isotope": "2H", "quadrupole_coupling_size_MHz": 0.227, "highest_NQR_line_MHz": 0.182}, "H11": {"Vzz_1e21_V_per_m2": 3.53, "asymmetry": 0.21, "isotope": "2H", "quadrupole_coupling_size_MHz": 0.244, "highest_NQR_line_MHz": 0.196}, "H12": {"Vzz_1e21_V_per_m2": 2.78, "asymmetry": 0.02, "isotope": "2H", "quadrupole_coupling_size_MHz": 0.192, "highest_NQR_line_MHz": 0.145}, "H13": {"Vzz_1e21_V_per_m2": 2.82, "asymmetry": 0.03, "isotope": "2H", "quadrupole_coupling_size_MHz": 0.195, "highest_NQR_line_MHz": 0.148}, "H14": {"Vzz_1e21_V_per_m2": 2.58, "asymmetry": 0.09, "isotope": "2H", "quadrupole_coupling_size_MHz": 0.178, "highest_NQR_line_MHz": 0.138}, "Pt": {"Vzz_1e21_V_per_m2": null}, "C1": {"Vzz_1e21_V_per_m2": 1.23, "asymmetry": 0.19}, "C2": {"Vzz_1e21_V_per_m2": 3.14, "asymmetry": 0.72}, "C3": {"Vzz_1e21_V_per_m2": -1.27, "asymmetry": 0.88}, "C4": {"Vzz_1e21_V_per_m2": 2.97, "asymmetry": 0.64}, "C5": {"Vzz_1e21_V_per_m2": 0.97, "asymmetry": 0.29}, "C6": {"Vzz_1e21_V_per_m2": 1.11, "asymmetry": 0.38}, "O1": {"Vzz_1e21_V_per_m2": 21.9, "asymmetry": 0.72, "isotope": "17O", "quadrupole_coupling_size_MHz": 13.5, "highest_NQR_line_MHz": 3.75}, "O2": {"Vzz_1e21_V_per_m2": 22.5, "asymmetry": 0.83, "isotope": "17O", "quadrupole_coupling_size_MHz": 13.9, "highest_NQR_line_MHz": 3.79}, "Cl1": {"Vzz_1e21_V_per_m2": 21.4, "asymmetry": 0.02, "Vzz_axis": "towards a neighbouring Pt", "isotope": "35Cl", "quadrupole_coupling_size_MHz": 42.2, "highest_NQR_line_MHz": 21.1}, "Cl2": {"Vzz_1e21_V_per_m2": 20.2, "asymmetry": 0.31, "Vzz_axis": "towards a neighbouring Pt", "isotope": "35Cl", "quadrupole_coupling_size_MHz": 39.9, "highest_NQR_line_MHz": 20.3}}}, "structure": {"cell": {"a": 4.238, "b": 10.364, "c": 12.509, "beta": 103.48}, "sites": [["N", "2a", 0, 0.1143, 0], ["N", "2a", 0.3489, 0.2905, 0.2869], ["H", "2a", 0.0808, 0.2003, 0.3741], ["H", "2a", 0.0963, 0.2431, 0.5713], ["H", "2a", 0.1944, 0.4341, 0.7968], ["H", "2a", 0.241, 0.4418, 0.4703], ["H", "2a", 0.3854, 0.2973, 0.9666], ["H", "2a", 0.4359, 0.2198, 0.8458], ["H", "2a", 0.3986, 0.3422, 0.6518], ["H", "2a", 0.504, 0.195, 0.5965], ["H", "2a", 0.6319, 0.3814, 0.4843], ["H", "2a", 0.6351, 0.3802, 0.2163], ["H", "2a", 0.687, 0.0082, 0.4249], ["H", "2a", 0.8653, 0.3963, 0.8565], ["H", "2a", 0.9165, 0.3131, 0.7379], ["H", "2a", 0.9466, 0.0851, 0.836], ["Pt", "2a", 0.1712, 0.2002, 0.1463], ["C", "2a", 0.0437, 0.3559, 0.8156], ["C", "2a", 0.0581, 0.144, 0.907], ["C", "2a", 0.256, 0.2555, 0.8889], ["C", "2a", 0.262, 0.2752, 0.3774], ["C", "2a", 0.3438, 0.2787, 0.5805], ["C", "2a", 0.3811, 0.3516, 0.4786], ["O", "2a", 0.5748, 0.3867, 0.2876], ["O", "2a", 0.7922, -0.0106, 0.5019], ["Cl", "2a", 0.4214, 0.0153, 0.226], ["Cl", "2a", 0.9091, 0.3923, 0.0866]], "relaxed_in": "r²SCAN+rVV10", "starting_structure": "a measured one from the Crystallography Open Database"}, "ground_state": {"method": "r²SCAN+rVV10", "program": "dft", "energy_above_hull_meV_per_atom": 320, "magnetic_order": "none"}, "notes_on_the_results": {"notes": ["In 10²¹ V/m², Vzz comes out as −7.61 (asymmetry 0.42) at Pt. That isn't given as a value, since it's what is left of large parts that cancel, on which our codes have disagreed.", "By Löwdin's projections, Cl1's p orbital along the axis of Vzz holds 1.60 electrons, and the two across it 1.95 each on average; Cl2's p orbital along the axis of Vzz holds 1.61 electrons, and the two across it 1.93 each on average. These counts move charge from anions to cations, so they compare only between sites with like neighbours, and to about 0.03 electron. In our tests such counts followed large changes of a gradient, but not always those of about 10%.", "Where the asymmetry is near 1, Vzz's sign and axis say little.", "The remaining notes are on the crystal's structure and ground state.", "The crystal's relaxation moved far from the starting structure.", "Its volume ends 6% smaller than in the measured structure from which it began. The calculation leaves out thermal and zero-point expansion."]}, "run_times": {"this_property": ["r²SCAN+rVV10 single point with electric field gradients (54 atoms, 84 k-points): 41 s on 16 vCPUs (Intel Xeon).", "r²SCAN+rVV10 single point (54 atoms, 84 k-points): 31 s on 16 vCPUs (AMD EPYC).", "Together these used 19 vCPU-minutes."]}}